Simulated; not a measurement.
{"formula": "BaSe3", "space_group": "P-42_1m", "property": "point defect", "of": {"defect": "Sb on Se's site", "site": ["Se", "2c", 0, 0.5, 0.1713]}, "method": {"name": "HSE06 supercell at one k-point, with the atoms held where r²SCAN+rVV10 left them after a search in PBEsol, and corrected for its size", "program": "VASP 6.6.1, with our DFT code for the band gap and the permittivities, and pydefect 0.10.1 for the correction", "known_error": "Only two deep acceptors' levels were checked, which were 0.06 and 0.13 eV deeper than measured."}, "notes": ["Charges from +1 to −1 were calculated, in a supercell of 48 atoms whose images lie 10.3 Å apart. There, at one mean-value k-point, away from Γ, VASP relaxed eleven defect structures with PBEsol, and then, with r²SCAN+rVV10, the best at each charge that the defect held. A relaxation stops, often at its first step in the second functional, once it is predicted to gain under 4 meV more in the first or 8 meV in the second, and that gain is counted. One that runs out of steps may have up to 50 meV left. The size correction (after Kumagai and Oba) uses a static permittivity of 12.3 to 13.9 by axis. Of two sites it is on the one that is lowest at a charge of −1, by 1.34 eV in PBEsol. Its other charges were started only there, and on another site its levels may differ.", "Only the nearest neighbours are listed, so longer bonds may be left out.", "The remaining notes are on the crystal's structure and ground state.", "The gap in r²SCAN+rVV10 is typically 20 to 30% too narrow, by our tests."], "caution": "The crystal's structure or ground state is in some doubt; see the notes after the results.", "values": {"host_band_gap_eV": 1.91, "stable_charges": [1, 0, -1], "transition_levels": [{"charges": "+1/0", "above_valence_band_eV": 0.51, "below_conduction_band_eV": 1.4}, {"charges": "0/-1", "above_valence_band_eV": 0.95, "below_conduction_band_eV": 0.96}]}, "structure": {"cell": {"a": 7.297, "c": 4.233}, "sites": [["Ba", "2a", 0, 0, 0], ["Se", "2c", 0, 0.5, 0.1713], ["Se", "4e", 0.1917, 0.6917, 0.4848]], "relaxed_in": "r²SCAN+rVV10", "starting_structure": "a measured one from the Crystallography Open Database"}, "ground_state": {"method": "r²SCAN+rVV10", "program": "our DFT code", "energy_above_hull_meV_per_atom": 0, "magnetic_order": "none"}, "notes_on_the_results": {"notes": ["VASP then ran HSE06 on four of the defect's structures and on the perfect cell, with the atoms held. Those are the states that were stable in r²SCAN or might become so, and the hybrid hasn't tested any other charge. The valence-band top is the perfect cell's highest level, moved by r²SCAN's step from its k-point to the true top, and the gap of 1.9 eV is HSE06's by our DFT code.", "As the Fermi level rises through the gap, the defect's charge goes from +1 to 0, then −1. (+1/0) lies 0.51 eV above the valence-band top and 1.40 eV below the conduction-band bottom. (0/−1) lies 0.95 eV above the valence-band top and 0.96 eV below the conduction-band bottom.", "Counting from the valence-band top, the study from r²SCAN+rVV10's energies, in the same gap, has (+1/0) at 0.51 eV; (0/−1) at 0.89 eV.", "At a charge of −1, it has 3 Se at 2.54 to 2.74 Å, where Se had 2 Se at 2.38 Å, and lies 0.3 Å off the site. At a charge of 0, with one unpaired electron and 51% of the atoms' spin on one Sb, it has 2 Se at 2.54 Å, where Se had 2 Se at 2.38 Å. At a charge of +1, it has 3 Se at 2.47 to 2.76 Å, where Se had 2 Se at 2.38 Å, and lies 0.7 Å off the site.", "The remaining notes are on the crystal's structure and ground state.", "Learned potentials relaxed some other structures of this formula and put them higher, and DFT didn't calculate them, so one may still be lower."]}, "run_times": {"this_property": ["Our DFT code, r²SCAN single point, 2 runs (8 atoms): 6 s (48 k-points) and 14 s (160 k-points) on 4 vCPUs (Intel Xeon 6975P-C).", "Our DFT code, r²SCAN single point with band energies, 5 runs (8 atoms): from 6 s (48 k-points, bands at 6 k-points) to 34 s (48 k-points, bands at 47 k-points) on 4 vCPUs, summing to 68 s.", "Our DFT code, HSE06 single point with band energies (8 atoms, 64 k-points, bands at 1 k-point): 53 s on 16 vCPUs (AMD EPYC).", "Our DFT code, r²SCAN DFPT Γ-point phonons, permittivity and Born charges with their ground state (8 atoms, 90 k-points, further k-points of its own for the field's response): 52 s on 16 vCPUs (AMD EPYC).", "pydefect, finite-size charge corrections, 42 runs: 2 to 4 s each on 4 vCPUs, summing to 92 s.", "Its runs, timed or not, include those on the perfect crystal, and the semilocal search for the defect's structures."]}}